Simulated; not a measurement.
{"formula": "K3NaTh2O6", "space_group": "C2/c", "property": "point defect", "of": {"defect": "Ho on Na's site"}, "method": {"name": "HSE06 supercell at one k-point, with the atoms held where r²SCAN left them after a search in PBEsol, and corrected for its size, with the 4f electrons of Ho held in the core, as many as Ho³⁺ has", "program": "VASP 6.6.1, with our DFT code for the band gap and the permittivities, and pydefect 0.10.1 for the correction", "known_error": "This sort of defect wasn't checked systematically, but donors' levels deeper than 0.1 eV were 0.3 eV from measured ones on average, and anion vacancies' 0.5 eV; any level at which the 4f shell of Ho gains or loses an electron is missing, and so is any charge that needs one."}, "notes": ["Charges from +2 to 0 were calculated, in a supercell of 72 atoms whose images lie 10.9 Å apart. There, at one mean-value k-point, away from Γ, VASP relaxed eleven defect structures with PBEsol, and then, with r²SCAN, the best at each charge that the defect held. A relaxation stops, often at its first step in the second functional, once it is predicted to gain under 4 meV more in the first or 8 meV in the second, and that gain is counted. One that runs out of steps may have up to 50 meV left. The size correction (after Kumagai and Oba) uses a static permittivity of 8.9 to 14.8 by axis.", "The 4f electrons of Ho are held in the core, so any band edge, level or trapping that they would bring is left out.", "Only the nearest neighbours are listed, so longer bonds may be left out.", "The remaining notes are on the crystal's structure and ground state.", "The gap in r²SCAN is typically 20 to 30% too narrow, by our tests.", "With spin–orbit coupling a gap in r²SCAN is usually too narrow, so it needn't be nearer the real one than the gap without."], "caution": "Some of these results are doubtful; see the notes after them.", "structure": {"cell": {"a": 6.292, "b": 10.904, "c": 12.613, "beta": 99.54}, "sites": [["K", "4c", 0.25, 0.25, 0], ["K", "8f", 0.2326, 0.0776, 0.4998], ["Na", "4e", 0, 0.9164, 0.25], ["Th", "4e", 0, 0.2506, 0.25], ["Th", "4e", 0, 0.5833, 0.25], ["O", "8f", 0.0991, 0.4166, 0.1517], ["O", "8f", 0.151, 0.2671, 0.6521], ["O", "8f", 0.1503, 0.0995, 0.1527]], "relaxed_in": "r²SCAN", "starting_structure": "a measured one from the Crystallography Open Database"}, "values": {"host_band_gap_eV": 5.26, "stable_charges": null, "transition_levels": [{"charges": "+2/+1", "above_valence_band_eV": null, "below_conduction_band_eV": null}, {"charges": "+1/0", "above_valence_band_eV": null, "below_conduction_band_eV": null}]}, "ground_state": {"method": "r²SCAN", "program": "our DFT code", "energy_above_hull_meV_per_atom": 3, "magnetic_order": "none"}, "notes_on_the_results": {"notes": ["VASP then ran HSE06 on three of the defect's structures and on the perfect cell, with the atoms held. Those are the states that were stable in r²SCAN or might become so, and the hybrid hasn't tested any other charge. The valence-band top is the perfect cell's highest level, moved by r²SCAN's step from its k-point to the true top, and the gap of 5.3 eV is HSE06's by our DFT code. These values leave out spin–orbit coupling, which narrows the ground state's gap by 0.22 eV.", "As the Fermi level rises through the gap, the defect's charge seems to go from +2 to +1, then 0. (+2/+1) isn't settled: at a charge of +1, the study in r²SCAN, with self-interaction taken out, traps its electron, and the hybrid binds it less than that study does, and by under 0.6 eV if at all, on a structure from that study. (+1/0) isn't settled: at a charge of +1, the study in r²SCAN, with self-interaction taken out, traps its electron, and the hybrid binds it less than that study does, and by under 0.6 eV if at all, on a structure from that study. It isn't known whether the defect can turn negative.", "Counting from the valence-band top, the study from r²SCAN's energies, in the same gap, has (+2/+1) at 4.35 eV; (+1/0) not settled. That study's energy at a charge of +1 isn't plain r²SCAN's, whose self-interaction tends to spread a carrier. The trapped electron's energy is taken from its orbital, as calculated in the same structure without that carrier.", "At a charge of +2, it has 6 O at 2.32 Å, where Na had 6 O at 2.61 Å.", "With self-interaction taken out, the study in r²SCAN traps an electron 0.92 eV from the conduction-band bottom, at a charge of +1. Methods can differ by half an eV or more on such a carrier, even on one structure.", "These further numbers aren't settled. A state at a charge of +1 isn't counted, since a carrier is bound less than in r²SCAN with its self-interaction taken out. If it is counted, then by HSE06's own states, at +2 and +1, (+2/+1) lies 0.35 eV below the conduction-band bottom.", "HSE06 often makes so wide a gap too narrow, by a few tenths of an eV or, in the widest, by over 2 eV, so levels may lie further from one edge or both than is given, and one just inside the true gap may be missed."]}, "run_times": {"this_property": ["Our DFT code, r²SCAN single point (24 atoms, 30 k-points): 11 s on 4 vCPUs (AMD EPYC).", "Our DFT code, HSE06 single point with band energies (24 atoms, 12 k-points, bands at 1 k-point): 1.8 min on 16 vCPUs (Intel Xeon).", "Our DFT code, r²SCAN single point with band energies (24 atoms, 50 k-points, bands at 4 k-points): 15 s on 16 vCPUs (Intel Xeon).", "Our DFT code, r²SCAN DFPT Γ-point phonons, permittivity and Born charges with their ground state (24 atoms, 30 k-points, further k-points of its own for the field's response): 64 s on 16 vCPUs (AMD EPYC).", "pydefect, finite-size charge corrections, 18 runs: 2 to 7 s each on 4 vCPUs (AMD EPYC), summing to 59 s.", "Its runs, timed or not, include those on the perfect crystal, and the semilocal search for the defect's structures."]}}